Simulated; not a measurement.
{"property": "migration barrier of a dopant or an impurity", "host": "HfSiO4", "host_structure": "zircon-type", "guest": "Mg", "defect": "interstitial Mg", "charge": 2, "unpaired_electrons": 0, "choice_of_charge": "Only this charge was tried. It needn't be the stable one at a given Fermi level.", "definition": "The highest point of the lowest path that was found on which the guest can travel without end in at least one direction, counted from the defect's lowest form (a form is a relaxed local minimum), at a fixed charge and spin. As for diffusion in equilibrium, the path needn't pass through that form, though a guest that starts there has to get out of it first. The guest may take a host atom's site while that atom stays beside it (within 3.3 Å for the lowest form, unless the path has a lower one, and about 4.7 Å on the way, or 0.3 Å more in the larger cell). It leaves out the energy to form the defect, and any trapping at others.", "method": "Plane-wave PAW DFT in our DFT code, on the host's r²SCAN lattice, with the supercell fixed and all atoms free. Forms were relaxed from many starts and joined by climbing-image elastic bands, in r²SCAN at 420 eV, in 96 sites with one mean-value k-point. The search then went on from its low forms and hops in 324 sites with the Γ point. In all it took 65 relaxations and 28 bands in r²SCAN. r²SCAN's barrier is from single points on the deciding structures, at 520 eV with one mean-value k-point. HSE06's adds to each of those the change from r²SCAN to HSE06 in the 96-site cell, where both relaxed the forms and the bands. HSE06 had no search of its own. The barrier has no spin polarisation. Single points at 420 eV, with the searches' k-points, then tested the lowest form and the highest saddle against r²SCAN's triplet and, if that lay under 2.5 eV above, against a start with opposite spins. Warnings about magnetism can come from those. A charged cell has a uniform background, and no correction, which would nearly cancel in a barrier. There is no zero-point, thermal, spin–orbit or added dispersion term.", "known_errors": "Against measured barriers of interstitials, r²SCAN missed 13 in covalent semiconductors, mostly silicon, by 0.11 eV on average (at worst 0.75 too low); 5 of H, Li and He in TiO₂, SnO₂ and In₂O₃ by 0.42 eV on average (at worst 1.15 too low); and 10 loosely measured ones, most in nitrides, by 0.43 eV on average (at worst 1.15 too low). HSE06 did about as well. None was of a halogen or in HfO₂, ZrO₂ or Al₂O₃, and a measured barrier can include trapping or be along a harder direction. The search can miss a lower form or path. A second one, with other random starts and twice the effort, moved 3 of 97 barriers by over 0.1 eV. VASP, on the same structures, came within 0.02 eV of 18 r²SCAN barriers of closed-shell defects in hosts with a gap, on average, and 0.11 at worst.", "migration_barrier_eV": {"r2SCAN": 0.35, "HSE06": 0.33}, "r2SCAN_barrier_is_for_travel": "along [0 0 1]", "directions": {"about": "These are r²SCAN's as relaxed, and those by extent count from form A. Directions and planes are in the conventional cell, and stand for their equivalents, which together may span more dimensions than one path does. All but the lowest had a lighter search, and so are upper bounds.", "r2SCAN_barriers_by_extent_of_travel_eV": {"along [0 0 1]": 0.35, "in all three dimensions": 2.18}}, "path": {"about": "Structures and energies here are r²SCAN's as relaxed, before the final single points, and energies count from form A. A letter stands for all of a form's copies by symmetry, and a hop may be taken either way. Up to five of the lowest forms are listed, with those on the path. Other atoms than those named may lie well off their sites.", "forms": {"A": {"r2SCAN_energy_eV": 0.0, "is": "Mg between the sites. Nearest to the guest are 6 O at 1.90 to 2.11 Å."}}, "hops": [{"hop": 1, "between": ["A", "A"], "largest_moves": "Mg by 1.5 Å", "r2SCAN_energies_along_it_eV": [0.0, 0.19, 0.35, 0.19, 0.0], "is_the_highest": true}], "a_sequence_of_hops_that_repeats": [1], "at_the_highest_saddle": "Nearest to the guest are 4 O at 1.88 to 1.92 Å."}, "r2SCAN_as_relaxed_by_sites_in_the_supercell_eV": {"96": 0.35, "324": 0.35, "96, for the larger cell's form and saddle": 0.35}, "structures": {"about": "The cells are the host's r²SCAN ones. The atoms are those within 4.5 Å of the guest, in Å from it, as r²SCAN relaxed them. The saddle needn't lie beside the lowest form.", "space_group": "I4_1/amd (141)", "conventional_cell_ang": [[6.582, 0.0, 0.0], [0.0, 6.582, 0.0], [0.0, 0.0, 5.971]], "supercell_ang": [[-9.872, 9.872, 8.957], [9.872, -9.872, 8.957], [9.872, 9.872, -8.957]], "lowest_form": ["Mg 0.00 0.00 0.00", "O -1.85 -0.29 -0.32", "O 1.85 -0.29 0.31", "O -0.41 1.65 1.13", "O 0.41 1.65 -1.13", "O -0.39 -1.36 1.56", "O 0.39 -1.36 -1.56", "Si -1.80 -1.58 0.74", "Si 1.80 -1.57 -0.75", "Hf 1.81 1.94 0.80", "Hf -1.81 1.94 -0.81", "O 1.68 0.60 2.63", "O -1.68 0.60 -2.63", "Hf 1.71 -1.52 2.27", "Hf -1.71 -1.52 -2.27", "O 1.76 -2.73 0.35", "O -1.76 -2.74 -0.36", "Si -1.64 1.78 2.22", "Si 1.64 1.78 -2.23", "O -2.85 1.85 1.14", "O 2.85 1.85 -1.15", "O -1.67 0.56 3.29", "O 1.67 0.56 -3.30", "O -2.89 -1.56 1.90", "O 2.89 -1.56 -1.90", "O -1.63 3.90 -0.33", "O 1.63 3.90 0.32", "O 1.67 3.03 2.66", "O -1.67 3.03 -2.66", "O -3.79 1.83 -1.18", "O 3.79 1.83 1.18", "O 0.42 -1.48 4.09", "O -0.42 -1.48 -4.10", "Hf -1.69 -1.49 3.78", "Hf 1.69 -1.49 -3.79", "O 3.75 -1.49 1.84", "O -3.75 -1.49 -1.85", "Si 1.66 1.80 3.73", "Si -1.66 1.80 -3.74"], "highest_saddle": ["Mg 0.00 0.00 0.00", "O 1.79 -0.38 0.44", "O -0.38 1.79 -0.44", "O -1.61 -0.39 0.97", "O -0.39 -1.61 -0.97", "Si -1.74 -1.74 0.00", "O 1.61 0.49 -1.82", "O 0.49 1.61 1.82", "Hf 1.90 1.90 0.00", "Si -1.64 1.77 -1.51", "Si 1.77 -1.64 1.51", "Hf 1.82 -1.68 -1.55", "Hf -1.68 1.82 1.55", "O -1.58 0.48 -2.49", "O 0.48 -1.58 2.49", "O -2.81 1.77 -0.39", "O 1.77 -2.81 0.39", "O -2.85 -1.68 -1.12", "O -1.68 -2.85 1.12", "O -1.59 0.50 3.36", "O 0.50 -1.59 -3.36", "Hf -1.61 -1.59 -3.02", "Hf -1.59 -1.61 3.02", "Si 1.69 1.69 -2.96", "Si 1.69 1.69 2.96", "O 1.76 2.93 -1.90", "O 2.93 1.76 1.90", "O 1.72 3.85 0.43", "O 3.85 1.72 -0.43", "O 2.95 -1.62 2.60", "O -1.62 2.95 -2.60", "O 3.81 -1.58 -1.09", "O -1.58 3.81 1.09", "O 0.47 1.71 -4.03", "O 1.71 0.47 4.03"]}, "warnings_in_any_run_including_those_set_aside": {"cutoff_below_recommended": "The cutoff of 420 eV is below the recommended 500 eV.", "changed_orbitals": "An atom's p, d or f electrons moved to other orbitals or atoms between two SCF runs.", "lost_moment": "An atom or the cell lost its initial magnetic moment."}, "run_times": ["a first look at one charge, with several r²SCAN relaxations side by side, in our DFT code (97 atoms): 197 s on 16 vCPUs (AMD EPYC).", "a stretch of the search, which is many r²SCAN relaxations and elastic bands, in our DFT code, 2 runs (97 to 325 atoms): 2,762 to 3,431 s each on 16 vCPUs (AMD EPYC).", "r²SCAN single point, in our DFT code, 2 runs (97 atoms): 22 to 25 s each on 16 vCPUs (AMD EPYC).", "r²SCAN single point, at the higher cutoff and on the finer mesh, in our DFT code, 2 runs (325 atoms): 147 to 171 s each on 16 vCPUs (AMD EPYC).", "relaxations in r²SCAN and then in HSE06, in our DFT code (97 atoms): 86 s on 16 vCPUs (AMD EPYC).", "elastic bands in r²SCAN and then in HSE06, with their ends' relaxations, in our DFT code (97 atoms): 309 s on 16 vCPUs (AMD EPYC).", "HSE06 single point, in our DFT code (97 atoms): 67 s on 16 vCPUs (AMD EPYC).", "r²SCAN single points that test a closed shell against spin-polarised states, in our DFT code, 3 runs (97 to 325 atoms): 62 to 410 s each on 16 vCPUs (AMD EPYC)."]}